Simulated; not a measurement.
{"formula": "BiGeTe3", "space_group": "P-31m", "property": "self-trapping of a carrier as a small polaron", "of": {"carrier": "electron"}, "method": {"name": "r²SCAN+rVV10 supercell at one k-point, searched from several distortions in PBEsol, with the carrier's self-interaction avoided by taking its energy from an orbital of the distorted, neutral cell and its forces from a run with a twentieth of it", "program": "VASP 6.6.1, with our DFT code for the permittivities", "known_error": "In 34 cases in oxides and halides, of which only three were free holes, it agreed with measurement on whether a carrier traps itself."}, "notes": ["A starting distortion around a single atom was calculated for Ge and Bi, and for no other element.", "The values leave out spin–orbit coupling.", "The remaining notes are on the crystal's structure and ground state.", "Without spin–orbit coupling, the gap in r²SCAN+rVV10 of a compound of Pb, Bi or Po can be far wider than the real one, as it is in PbTe and Bi₂Te₃.", "With spin–orbit coupling a gap in r²SCAN+rVV10 is usually too narrow, so it needn't be nearer the real one than the gap without."], "structure": {"cell": {"a": 7.359, "c": 7.258}, "sites": [["Bi", "2c", "1/3", "2/3", 0], ["Ge", "2e", 0, 0, 0.1661], ["Te", "6k", 0.3349, 0, 0.277]], "relaxed_in": "r²SCAN+rVV10", "starting_structure": "a calculated one, made by putting other elements into a structure from the Materials Project or the Crystallography Open Database and relaxing it with the learned potential PET-OMat"}, "values": {"trapping_energy_eV": 0.0}, "ground_state": {"method": "r²SCAN+rVV10", "program": "our DFT code", "energy_above_hull_meV_per_atom": 0, "magnetic_order": "none"}, "notes_on_the_results": {"notes": ["The supercell has 50 atoms, and its images lie 10.3 Å apart. In that cell, at one mean-value k-point, away from Γ, VASP relaxed five starting distortions with PBEsol, in which none bound the electron, and then the likeliest of them with r²SCAN+rVV10. In r²SCAN+rVV10, at that k-point, the undistorted cell's lowest empty orbital is 59% on Te, 25% on Ge and 16% on Bi, counting only what lies within spheres about the atoms, which would miss much of it if it is s-like.", "No self-trapped electron was found. From the likeliest starting structure it spread too far to count as localised in both functionals, even when the forces that it exerts on the atoms were artificially increased. So the trapping energy is given as 0. A large polaron, wider than the cell, isn't ruled out."]}, "run_times": {"this_property": ["Our DFT code, r²SCAN single point, 2 runs (10 atoms): 6 s (36 k-points) and 9 s (5×5×5 k-mesh) on 4 vCPUs (AMD EPYC).", "Our DFT code, r²SCAN single point with band energies (10 atoms, 81 k-points, bands at 66 k-points): 9 s on 16 vCPUs (AMD EPYC).", "Our DFT code, r²SCAN single point with band energies, 2 runs (10 atoms, 81 k-points): 10 s (bands at 22 k-points) and 10 s (bands at 21 k-points) on 4 vCPUs (AMD EPYC).", "Our DFT code, r²SCAN DFPT permittivity and Born charges with their ground state (10 atoms, 3×3×3 k-mesh): 6.8 min on 4 vCPUs (Intel Xeon 6975P-C).", "Our DFT code, r²SCAN DFPT Γ-point phonons with their ground state (10 atoms, 3×3×3 k-mesh): 20 min on 4 vCPUs (AMD EPYC 9R45).", "pydefect, finite-size charge corrections: 3 s on 4 vCPUs (AMD EPYC)."]}}